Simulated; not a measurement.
{"formula": "C12H18", "space_group": "R-3", "property": "electric field gradients and quadrupole couplings", "method": {"name": "r²SCAN+rVV10", "program": "dft", "known_error": "In our tests on 74 crystals, 83 quadrupole couplings of various elements lay typically 10% from the measured ones, and within 25% four times in five, though small ones can be far off."}, "notes": ["The gradients are for atoms at rest. Vzz is the tensor's principal value of largest size. A coupling is the size of eQVzz/h, for the isotope's tabulated quadrupole moment Q (Stone, IAEA, INDC(NDS)-0833, 2021). A site's number counts its element's sites in the structure's order.", "Our tests had no ²H. Where water or a CH₃, NH₃ or NH₄ group turns, a measured coupling is an average, and can be far smaller.", "The remaining notes are on the crystal's structure and ground state.", "A measured crystal that otherwise matches it is reported with a distortion to a lower symmetry, which the calculated one lacks.", "In a crystal of molecules, the gap in r²SCAN+rVV10 was typically 35 to 45% narrower than by G₀W₀ in our tests."], "structure": {"cell": {"a": 8.665, "c": 10.514}, "sites": [["C", "18f", 0.0483, 0.4664, 0.3242], ["C", "18f", 0.0645, 0.8803, 0.001], ["H", "18f", 0.0365, 0.7417, 0.3921], ["H", "18f", 0.0454, 0.2217, 0.7514], ["H", "18f", 0.0745, 0.858, 0.6059]], "relaxed_in": "r²SCAN+rVV10", "starting_structure": "a measured one, of the deuterated compound, from the Crystallography Open Database"}, "values": {"sites": {"C1": {"Vzz_1e21_V_per_m2": 0.55, "asymmetry": 0.71}, "C2": {"Vzz_1e21_V_per_m2": 2.24, "asymmetry": 0.52}, "H1": {"Vzz_1e21_V_per_m2": 2.81, "asymmetry": 0.03, "Vzz_axis": "towards a neighbouring C", "isotope": "2H", "quadrupole_coupling_size_MHz": 0.194, "highest_NQR_line_MHz": 0.147}, "H2": {"Vzz_1e21_V_per_m2": 2.71, "asymmetry": 0.02, "Vzz_axis": "towards a neighbouring C", "isotope": "2H", "quadrupole_coupling_size_MHz": 0.187, "highest_NQR_line_MHz": 0.141}, "H3": {"Vzz_1e21_V_per_m2": 2.82, "asymmetry": 0.03, "Vzz_axis": "towards a neighbouring C", "isotope": "2H", "quadrupole_coupling_size_MHz": 0.195, "highest_NQR_line_MHz": 0.148}}}, "ground_state": {"method": "r²SCAN+rVV10", "program": "dft", "energy_above_hull_meV_per_atom": 65, "magnetic_order": "none"}, "notes_on_the_results": {"notes": ["The remaining notes are on the crystal's structure and ground state.", "The crystal's relaxation began in space group P-1 with 30 atoms in the primitive cell, and ended within 0.03 Å of the higher symmetry of space group R-3."]}, "run_times": {"this_property": ["r²SCAN+rVV10 single point with electric field gradients (30 atoms, 180 k-points): 5 s on 16 vCPUs (AMD EPYC)."]}}